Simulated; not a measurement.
{"formula": "Na2TlUCl6", "space_group": "R3", "property": "band gap", "method": {"name": "HSE06, without phonons or spin–orbit coupling", "program": "dft", "known_error": "We have no test on such magnets, and in our tests on four magnetic dioxides of actinides HSE06 missed the measured gap by 0.3 eV on average."}, "notes": ["The least direct gap is taken within one spin.", "Spin–orbit coupling, which is left out, may narrow this gap.", "In our tests on 202 insulators with thallium, it took 0.15 eV off the gap in the median, and up to 1.0.", "Coordinates of k are in the reciprocal axes of the conventional cell.", "The remaining notes are on the crystal's structure and ground state.", "The ground state's moments on uranium are the spins alone, without the orbital moments that spin–orbit coupling brings. The real moments on uranium, and their order, may be quite different, or they may vanish.", "r²SCAN+U can choose the wrong magnetic order, or give one to a crystal that really has none."], "caution": "The crystal's structure or ground state is in some doubt; see the notes after the results.", "structure": {"cell": {"a": 7.254, "c": 19.446}, "sites": [["Na", "3a", 0, 0, 0], ["Na", "3a", 0, 0, 0.4871], ["Tl", "3a", 0, 0, 0.2061], ["U", "3a", 0, 0, 0.686], ["Cl", "9b", 0.0118, 0.3468, 0.7521], ["Cl", "9b", 0.0203, 0.602, 0.2574]], "relaxed_in": "r²SCAN+U (U = 1 eV on uranium)", "starting_structure": "a calculated one from the Alexandria database"}, "values": {"band_gap_eV": 3.13, "gap_type": "between opposite spins", "valence_top_at": "zone-boundary point k = (0.5, 0, 0.5)", "conduction_bottom_at": "zone-boundary point k = (0, 0, 1.5)", "least_direct_gap_eV": 3.18, "least_direct_gap_at": "zone-boundary point k = (0, 0, 1.5)", "band_gap_with_spin_orbit_eV": null, "sizes_of_the_largest_moments_within_atomic_spheres_μB": {"U": 2.72}}, "ground_state": {"method": "r²SCAN+U", "program": "dft", "energy_above_hull_meV_per_atom": 43, "band_gap_eV": 2.5, "band_gap_with_spin_orbit_eV": 1.94, "magnetic_order": "ferromagnetic", "kind_of_order_is_decided_in_this_method": false}, "notes_on_the_results": {"notes": ["The valence top is in the majority spin, and the conduction bottom in the other.", "HSE06 with spin–orbit coupling isn't set up here for magnets. The change that the coupling makes in r²SCAN+U would leave a gap of 2.57 eV, but what it does to this partly filled shell there needn't hold in HSE06.", "The remaining notes are on the crystal's structure and ground state.", "The magnetic order is undecided, since the lowest states are too close to rank with confidence. The spins lie 7.3 Å or more apart and hardly couple, so they would be paramagnetic at all but the lowest temperatures."]}, "run_times": {"this_property": ["HSE06 single point with band energies, 2 runs (10 atoms, 3×3×3 k-mesh, bands at 5 k-points, spin-polarised): 2.2 to 3.0 min each on 16 vCPUs.", "PBEsol+U single point, 4 runs (10 atoms, 2×2×2 k-mesh, spin-polarised): 9 to 75 s each on 4 vCPUs (Intel Xeon), summing to 3.5 min.", "PBEsol+U search for the lowest filling of the orbitals (10 atoms, 2×2×2 k-mesh, spin-polarised, light settings): 73 s on 4 vCPUs (Intel Xeon).", "Together these used 1.7 vCPU-hours."]}}